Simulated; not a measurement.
{"formula": "LiTlTc2O8", "space_group": "C2/m", "property": "Bader charges", "method": {"name": "r²SCAN, with Bader's analysis of the density", "program": "our DFT code", "known_error": "In our tests on over 100 crystals, our DFT code's and VASP's mean charges of an element differed by 0.01 e in the median, and by about 0.3 e at most, in perchlorates, where our DFT code's match a calculation with all the electrons."}, "notes": ["Sites are numbered by element in the order of the structure's list, and are given only where an element's atoms differ by 0.05 e or more.", "A Bader charge is not an oxidation state: in a salt it's usually smaller, and in an alloy it also counts how the atoms share the space.", "Our own script averages the atoms' charges, and gives any maximum of the density on a bond between two like atoms of a non-metal or metalloid to those atoms.", "The values leave out spin–orbit coupling.", "The remaining notes are on the crystal's structure and ground state.", "The gap in r²SCAN is typically 20 to 30% too narrow, by our tests."], "structure": {"cell": {"a": 8.779, "b": 5.864, "c": 7.832, "beta": 96.57}, "sites": [["Li", "2a", 0, 0, 0], ["Tl", "2c", 0, 0, 0.5], ["Tc", "4i", 0.3809, 0, 0.2096], ["O", "4i", 0.232, 0, 0.0504], ["O", "4i", 0.3165, 0, 0.4082], ["O", "8j", 0.0094, 0.2593, 0.8075]], "relaxed_in": "r²SCAN", "starting_structure": "a calculated one from the Alexandria database"}, "values": {"mean_charges_e": {"Li": 0.92, "Tl": 0.91, "Tc": 2.6, "O": -0.88}, "charges_of_unlike_sites_e": {"O1": -0.84, "O2": -0.86, "O3": -0.9}, "mean_basin_volumes_Å3": {"Li": 3.1, "Tl": 29.2, "Tc": 11.2, "O": 17.5}}, "ground_state": {"method": "r²SCAN", "program": "our DFT code", "energy_above_hull_meV_per_atom": 10, "magnetic_order": "none"}, "notes_on_the_results": {"notes": ["The basins leave out 3% of the cell, where the density is under 0.001 electrons per bohr³."]}, "run_times": {"this_property": ["Our DFT code, r²SCAN single point with Bader charges (12 atoms, 196 k-points): 36 s on 4 vCPUs (Intel Xeon)."]}}